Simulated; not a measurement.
{"material": "amorphous In₀.₅Y₀.₅O₁.₂₉N₀.₁₄ on GaN", "family": "amorphous insulators on GaN and silicon carbide", "design": {"channel": "GaN", "host": "In", "guest": "Y", "share": 0.5, "nitrogen": 0.1}, "what": "one cell of amorphous In₀.₅Y₀.₅O₁.₂₉N₀.₁₄", "formula": "In22Y22N6O57", "method": "Quenched from the melt with the learned potential PET-MAD, which also gave the vibrations, and relaxed with its cell in r²SCAN (our DFT code). The gap with vibrations is from one snapshot, so its difference from the gap at rest is noisy. A gap is at Γ. It passes over one filled level for every 20 anions, and up to as many empty ones that are spread over fewer than ten atoms. The optical permittivity is from r²SCAN in VASP.", "check_against_measurements": {"summary": "Barriers for holes were compared with 18 photoemission values from three groups, mostly of simple oxides on GaN. A change of insulator within one group's values was 0.63 eV off, against 1.03 eV for predicting no change, but among the metal oxides alone it was hardly better than predicting no change. Barriers for electrons failed the same check (1.6 eV off, no better than no change), and oxynitrides, the interface's own dipole and the other properties are unchecked.", "properties": {"barrier for holes": {"bar": "missed, with an error in a change of 0.63 eV, where 0.5 was allowed and predicting no change gives 1.03", "least_change_taken_as_resolved": "0.65 eV"}}, "failed": {"barrier for electrons": "an error in a change of 1.63 eV, against a bar of 0.50 and 1.60 for predicting no change"}}, "known_limit": "Against 12 measured cases on GaN and SiC, ten of this method's conduction edges were within about 0.8 eV, as often high as low. MgO's was about 3 eV too low, and that of an oxide of Al and Ti 1.5 eV too high. So a change in the barrier for electrons between insulators was no better than predicting none.", "caveats": ["By our own rule, a cell is partly crystallised if its cations' strongest Bragg peak is over half a perfect crystal's. Glassy ones have 0.15 to 0.4 of it, and some lie between.", "The hybrid's gaps of these glasses can miss those of real films by about 2 eV either way. Silica's is 9.9 eV against a measured 8.9 (Afanas'ev and Stesmans, 2000), and MgO's barriers on GaN are 2.3 eV for holes and 0.1 for electrons, against a measured 1.2 and 2.8 (Supardan and colleagues, 2019)."], "quench_ps": 13.8, "partly_crystallised": false, "density_g_cm3": 5.651, "optical_permittivity_zz": 4.18, "gap_ev": {"r2scan": 2.089, "hse06": 2.917, "dielectric_dependent_pbe0": 3.55, "dielectric_dependent_pbe0_with_vibrations": 3.329}, "cations": {"In": {"anions_around": 4.818, "median_bond_angstrom": 2.144}, "Y": {"anions_around": 6.182, "median_bond_angstrom": 2.294}}, "largest_force_left_ev_angstrom": 0.037, "structure_from_learned_potential": {"lattice_angstrom": [[11.714, 0.0, 0.0], [0.0, 11.714, 0.0], [0.0, 0.0, 11.714]], "sites_fractional": [["Y", 0.0085, 0.1982, 0.2955], ["Y", 0.0108, 0.6936, 0.6609], ["In", 0.4891, 0.2428, 0.9567], ["Y", 0.7548, 0.4475, 0.5639], ["O", 0.5907, 0.0605, 0.6214], ["Y", 0.4085, 0.3195, 0.6129], ["Y", 0.7767, 0.9766, 0.2852], ["In", 0.1949, 0.4741, 0.7508], ["O", 0.5192, 0.6519, 0.2635], ["O", 0.7631, 0.4103, 0.1337], ["O", 0.181, 0.541, 0.9294], ["Y", 0.5524, 0.4691, 0.8018], ["O", 0.9769, 0.8385, 0.1131], ["Y", 0.5102, 0.0616, 0.1531], ["N", 0.1495, 0.0416, 0.1782], ["O", 0.741, 0.5104, 0.7756], ["O", 0.8142, 0.2776, 0.6668], ["O", 0.3701, 0.4485, 0.7362], ["O", 0.4762, 0.4303, 0.9714], ["In", 0.6916, 0.9404, 0.945], ["Y", 0.0648, 0.6923, 0.998], ["In", 0.9146, 0.1289, 0.827], ["O", 0.5348, 0.6545, 0.7973], ["N", 0.343, 0.4738, 0.2113], ["O", 0.4124, 0.6551, 0.5203], ["Y", 0.1399, 0.1912, 0.6531], ["In", 0.7958, 0.7174, 0.4629], ["Y", 0.8825, 0.4664, 0.2633], ["O", 0.4049, 0.4133, 0.4502], ["In", 0.0195, 0.4222, 0.5008], ["In", 0.777, 0.6288, 0.9009], ["O", 0.7709, 0.7899, 0.304], ["O", 0.6466, 0.6038, 0.5452], ["O", 0.5978, 0.4274, 0.3203], ["O", 0.2199, 0.0529, 0.7525], ["O", 0.8479, 0.7821, 0.6254], ["In", 0.5327, 0.7222, 0.6341], ["O", 0.1218, 0.853, 0.637], ["O", 0.686, 0.6354, 0.065], ["Y", 0.6499, 0.2021, 0.7376], ["In", 0.4476, 0.3283, 0.2881], ["O", 0.9847, 0.7579, 0.445], ["O", 0.2281, 0.8379, 0.9488], ["O", 0.0151, 0.0136, 0.9115], ["In", 0.2545, 0.1799, 0.1315], ["In", 0.5297, 0.5588, 0.4173], ["O", 0.1813, 0.3746, 0.581], ["In", 0.8224, 0.7503, 0.1328], ["O", 0.4607, 0.1985, 0.7739], ["N", 0.093, 0.5133, 0.3648], ["In", 0.8904, 0.4021, 0.7908], ["O", 0.802, 0.7962, 0.9361], ["O", 0.6338, 0.0994, 0.0106], ["O", 0.6961, 0.8992, 0.1243], ["O", 0.5285, 0.8674, 0.9512], ["Y", 0.5938, 0.4784, 0.1364], ["In", 0.3225, 0.4909, 0.0265], ["O", 0.2155, 0.3361, 0.0544], ["O", 0.387, 0.9654, 0.4961], ["O", 0.1804, 0.6114, 0.6348], ["N", 0.8315, 0.0095, 0.4713], ["Y", 0.7503, 0.2463, 0.0519], ["Y", 0.0444, 0.3835, 0.9866], ["Y", 0.3998, 0.7661, 0.8802], ["O", 0.0776, 0.1295, 0.4699], ["Y", 0.2788, 0.811, 0.5293], ["In", 0.2425, 0.895, 0.1223], ["N", 0.8952, 0.2732, 0.9259], ["O", 0.4115, 0.892, 0.1793], ["O", 0.9515, 0.6219, 0.1718], ["O", 0.7561, 0.0382, 0.8023], ["O", 0.9346, 0.5012, 0.6398], ["In", 0.0715, 0.6896, 0.3067], ["O", 0.8257, 0.5478, 0.4197], ["In", 0.3407, 0.6595, 0.2299], ["In", 0.9993, 0.0085, 0.0841], ["O", 0.1779, 0.9212, 0.4142], ["In", 0.173, 0.4134, 0.2392], ["N", 0.8992, 0.3138, 0.4171], ["In", 0.1276, 0.9128, 0.8123], ["O", 0.9379, 0.54, 0.9241], ["O", 0.396, 0.8407, 0.7008], ["O", 0.247, 0.6936, 0.38], ["O", 0.3806, 0.1218, 0.0239], ["Y", 0.3937, 0.0372, 0.6878], ["O", 0.6099, 0.042, 0.3131], ["O", 0.1842, 0.7235, 0.16], ["Y", 0.2586, 0.0857, 0.399], ["O", 0.5529, 0.2775, 0.1352], ["O", 0.3923, 0.1589, 0.274], ["O", 0.3105, 0.1665, 0.5696], ["O", 0.0845, 0.3395, 0.7949], ["Y", 0.7578, 0.9408, 0.6356], ["O", 0.6465, 0.3084, 0.8927], ["O", 0.0082, 0.3486, 0.1736], ["In", 0.556, 0.9823, 0.4637], ["O", 0.1887, 0.2476, 0.2979], ["O", 0.5905, 0.3616, 0.6401], ["In", 0.8771, 0.1735, 0.5278], ["O", 0.8766, 0.1071, 0.1774], ["O", 0.407, 0.6625, 0.0462], ["O", 0.6321, 0.837, 0.5365], ["Y", 0.5518, 0.7735, 0.121], ["O", 0.036, 0.7568, 0.8307], ["Y", 0.259, 0.5331, 0.4837], ["Y", 0.0219, 0.9398, 0.5051], ["O", 0.9748, 0.0851, 0.6669]]}, "structure_after_r2scan": {"lattice_angstrom": [[11.946, -0.029, -0.016], [-0.029, 11.73, -0.116], [-0.016, -0.116, 11.489]], "sites_fractional": [["Y", 0.0146, 0.1983, 0.2937], ["Y", 0.008, 0.696, 0.6578], ["In", 0.4896, 0.2463, 0.9579], ["Y", 0.7499, 0.4521, 0.5667], ["O", 0.5874, 0.0604, 0.6201], ["Y", 0.4055, 0.3211, 0.6142], ["Y", 0.7747, 0.9798, 0.2859], ["In", 0.1927, 0.4772, 0.7516], ["O", 0.5183, 0.6488, 0.2622], ["O", 0.7634, 0.4072, 0.1403], ["O", 0.1784, 0.5392, 0.933], ["Y", 0.5511, 0.4736, 0.8024], ["O", 0.9777, 0.8343, 0.1155], ["Y", 0.5095, 0.0586, 0.151], ["N", 0.1563, 0.0396, 0.1772], ["O", 0.7388, 0.5076, 0.7746], ["O", 0.8065, 0.2813, 0.6614], ["O", 0.366, 0.4504, 0.7421], ["O", 0.4779, 0.4324, 0.9734], ["In", 0.6933, 0.9388, 0.9464], ["Y", 0.063, 0.6887, 0.9987], ["In", 0.9133, 0.126, 0.8286], ["O", 0.5317, 0.6574, 0.797], ["N", 0.3398, 0.4734, 0.2104], ["O", 0.4098, 0.6569, 0.5217], ["Y", 0.1415, 0.1934, 0.6539], ["In", 0.7967, 0.7158, 0.4632], ["Y", 0.8886, 0.4653, 0.2639], ["O", 0.4006, 0.4141, 0.4512], ["In", 0.0208, 0.4233, 0.5041], ["In", 0.7802, 0.6275, 0.8999], ["O", 0.7753, 0.7928, 0.3068], ["O", 0.6429, 0.6053, 0.5477], ["O", 0.5925, 0.4243, 0.3244], ["O", 0.2201, 0.0549, 0.7531], ["O", 0.8418, 0.7813, 0.6299], ["In", 0.5313, 0.7271, 0.6335], ["O", 0.1208, 0.8556, 0.6369], ["O", 0.6877, 0.6324, 0.0646], ["Y", 0.6477, 0.2048, 0.7331], ["In", 0.4431, 0.3282, 0.2865], ["O", 0.9861, 0.7552, 0.4514], ["O", 0.2327, 0.841, 0.9476], ["O", 0.0154, 0.0142, 0.912], ["In", 0.2557, 0.1778, 0.1237], ["In", 0.5251, 0.5577, 0.4199], ["O", 0.182, 0.376, 0.5803], ["In", 0.8238, 0.7489, 0.1346], ["O", 0.4614, 0.202, 0.7738], ["N", 0.093, 0.5138, 0.3669], ["In", 0.8892, 0.4004, 0.7899], ["O", 0.8025, 0.7952, 0.9368], ["O", 0.6391, 0.0966, 0.0165], ["O", 0.696, 0.894, 0.1266], ["O", 0.5306, 0.869, 0.9526], ["Y", 0.598, 0.4757, 0.1404], ["In", 0.3233, 0.4892, 0.0227], ["O", 0.2168, 0.3317, 0.0448], ["O", 0.3821, 0.9653, 0.494], ["O", 0.1767, 0.614, 0.6367], ["N", 0.8356, 0.0096, 0.4727], ["Y", 0.7503, 0.2466, 0.0492], ["Y", 0.0466, 0.3817, 0.9837], ["Y", 0.3992, 0.77, 0.8804], ["O", 0.0835, 0.1272, 0.4668], ["Y", 0.2764, 0.8124, 0.5299], ["In", 0.2461, 0.8909, 0.1265], ["N", 0.895, 0.2742, 0.9251], ["O", 0.4133, 0.8884, 0.1825], ["O", 0.9523, 0.6209, 0.1729], ["O", 0.7556, 0.0394, 0.8013], ["O", 0.9333, 0.5039, 0.6419], ["In", 0.074, 0.6891, 0.3088], ["O", 0.8229, 0.5464, 0.4205], ["In", 0.3417, 0.6586, 0.2285], ["In", 0.0047, 0.002, 0.0879], ["O", 0.1765, 0.9172, 0.4089], ["In", 0.174, 0.413, 0.2389], ["N", 0.9075, 0.3119, 0.4148], ["In", 0.1304, 0.9143, 0.8152], ["O", 0.9382, 0.54, 0.9232], ["O", 0.3955, 0.8447, 0.7007], ["O", 0.2473, 0.6926, 0.3799], ["O", 0.3848, 0.1208, 0.0198], ["Y", 0.3911, 0.041, 0.6889], ["O", 0.6098, 0.0432, 0.3141], ["O", 0.1847, 0.7214, 0.1587], ["Y", 0.2576, 0.0839, 0.3942], ["O", 0.5511, 0.2787, 0.1356], ["O", 0.3926, 0.1568, 0.2726], ["O", 0.3102, 0.1679, 0.5695], ["O", 0.0822, 0.3412, 0.79], ["Y", 0.753, 0.9406, 0.6315], ["O", 0.6467, 0.3086, 0.8946], ["O", 0.0128, 0.3478, 0.1713], ["In", 0.5472, 0.9799, 0.4607], ["O", 0.1928, 0.2478, 0.2938], ["O", 0.5857, 0.3642, 0.6398], ["In", 0.8788, 0.1756, 0.5272], ["O", 0.8844, 0.1007, 0.1812], ["O", 0.4046, 0.6637, 0.0434], ["O", 0.6275, 0.8381, 0.5313], ["Y", 0.5538, 0.7693, 0.1207], ["O", 0.0382, 0.7581, 0.8318], ["Y", 0.2585, 0.5341, 0.4847], ["Y", 0.0246, 0.9419, 0.5035], ["O", 0.9788, 0.0953, 0.6659]]}, "run_times": ["r²SCAN and HSE06 on the channel's crystal in our DFT code (4 atoms): 11 s on 16 vCPUs (Intel Xeon).", "melt, quench and vibrations of the glass with PET-MAD, 6 runs (107 atoms): 1,765 to 1,894 s each on 4 vCPUs (AMD EPYC).", "r²SCAN relaxation of the glass in our DFT code, 6 runs (107 atoms): 150 to 512 s each on 16 vCPUs (AMD EPYC, Intel Xeon).", "levels of the glass in our DFT code, once with HSE06 and twice with dielectric-dependent PBE0, 6 runs (107 atoms): 291 to 744 s each on 16 vCPUs (AMD EPYC, Intel Xeon).", "melt and quench of the insulator on the channel with PET-MAD, 10 runs (293 atoms): 664 to 1,502 s each on 16 vCPUs (AMD EPYC, Intel Xeon).", "r²SCAN relaxation of the stack in our DFT code, 10 runs (383 atoms): 499 to 1,535 s each on 16 vCPUs (Intel Xeon)."]}